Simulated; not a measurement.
{"title": "As (second layer) + Ge (top layer) → As (top layer) + Ge (second layer), on Ge(001)-2×1", "sort": "direct exchange between the top two layers", "process": "epitaxy on Ge from the vapour, or its doping, pretreatment or contamination", "equation": "As (second layer) + Ge (top layer) → As (top layer) + Ge (second layer)", "surface": "Ge(001)-2×1: rows of dimers, eight to a cell. It is clean.", "series": [{"series": "direct exchange between the top two layers, as the crystal changes (dopant: As; face: (001)-2×1; cover: none)", "what_changes": "the crystal", "here": "Ge"}, {"series": "direct exchange between the top two layers, as the dopant changes (crystal: Ge; face: (001)-2×1; cover: none)", "what_changes": "the dopant", "here": "As"}], "method": {"slab": "The slab has 7 atomic layers, and was built at the bulk's r²SCAN+rVV10 lattice constants. Its lowest two layers are held, as is the underside's ending of H. The top's reconstruction and cover were chosen, and weren't tested against others. For this record DFT relaxed all but the 64 held atoms of the slab's 144 (Ge₁₁₁AsH₃₂), in a periodic cell of 16.00 by 16.00 Å at 90° (2.56 nm²) that is 22.5 Å high.", "dft": "Plane-wave PAW DFT in our DFT code, with a cutoff of 510 eV (around which the plane waves fade out), the single k-point (0.25, 0.25), Gaussian smearing of 0.02 eV and a dipole correction. Structures were converged on r²SCAN+rVV10's own forces, to 0.03 eV/Å unless a doubt says otherwise, by our optimiser, in which a learned potential only chooses the next point. Each energy is then a single point with a search for lower electronic states, magnetic ones included. The values in HSE06-D3(BJ), rev-vdW-DF2 and RPBE are such single points on r²SCAN+rVV10's structures, and not those methods' own minima or saddles. RPBE has no dispersion term, so can put a state that dispersion binds, as it does a large adsorbed molecule, far too high.", "search": "Paths were searched with the potential PET-MAD (PET-MAD-S 1.6, learned from r²SCAN without spin), with D3(BJ) added. It relaxed 32 chains of images to 2 given ends, and found 32 paths, repeats included. 3 of the lowest paths were then tried in DFT. The record gives one that runs downhill from the gas if there is one, and otherwise the lowest, preferring those without side reactions. Each saddle has a negative curvature in DFT, and was followed down on both sides. A lower path, or another reaction altogether, may exist.", "zero_point_terms": "They are harmonic, from the vibrations of 7 atoms at and around the reacting bonds, with all the others held. Each is for r²SCAN+rVV10's own states, and needn't suit a method whose value is between others.", "warnings": "The optimiser's points go through the program's interface for dynamics, which can warn of a trajectory's energy whenever the search jumps to an unrelated structure. A real change of electronic state at a given structure shows against its single point, and is then listed as a doubt."}, "known_errors": ["This sort of step hasn't been checked against measurements. Where 17 of our saddles' energies from the gas were set against experiments, mostly for small molecules on silicon and metals, r²SCAN+rVV10 was off by 0.38 eV on average (70% of their mean size), and too low in 16. On the same structures the error was 0.30 eV (55%) in rev-vdW-DF2, 0.28 eV (51%) in RPBE.", "In 94 random steps of this kind, a second search with two to four times the tries found a path more than 0.1 eV lower, or one with no barrier, in 6, where barriers averaged 1.0 eV. Six slower ones hadn't ended, and neither search can find a mechanism that wasn't among its routes.", "On our structures, mostly of non-metals, VASP's single points repeated 133 of r²SCAN+rVV10's barriers to 0.008 eV on average (1% of their mean size), and 159 reaction energies to 0.012 eV (1%). A finer k-mesh moved such values by under 0.01 eV on average (under 1%), and by 0.17 eV at most.", "Energies are electronic ones, extrapolated to no smearing, with no zero-point, thermal or entropy terms and no spin–orbit coupling. They hold for this slab and coverage, and the slab's size wasn't varied for this case."], "reacting_bonds": {"site_and_mechanism": "the two bonded atoms swap places directly, with no adatom or vacancy to help"}, "outcome": "6 saddles were found on the path.", "values": [{"quantity": "barrier", "definition": "The energy of saddle 3 less that of the surface before the step. It's the path's largest rise from a minimum to a later saddle.", "eV": {"r²SCAN+rVV10": 1.29, "HSE06-D3(BJ)": 1.42, "rev-vdW-DF2": 1.04, "RPBE": 1.02}, "agreement": "The slab's 3 methods with dispersion span 0.38 eV, or 29% of r²SCAN+rVV10's value.", "zero_point_term_to_add_eV": {"r²SCAN+rVV10": -0.02}}, {"quantity": "reverse barrier", "definition": "The energy of saddle 3 less that of the path's end. It's the largest such rise on the way back from the path's end.", "eV": {"r²SCAN+rVV10": 1.81, "HSE06-D3(BJ)": 1.9, "rev-vdW-DF2": 1.39, "RPBE": 1.45}, "agreement": "The slab's 3 methods with dispersion span 0.51 eV, or 28% of r²SCAN+rVV10's value.", "zero_point_term_to_add_eV": {"r²SCAN+rVV10": -0.03}}, {"quantity": "reaction energy", "definition": "The energy of the path's end less that of the surface before the step. It's negative where the step releases energy. The product is the minimum in which this path ends, and may not be the lowest.", "eV": {"r²SCAN+rVV10": -0.52, "HSE06-D3(BJ)": -0.48, "rev-vdW-DF2": -0.35, "RPBE": -0.43}, "agreement": "The slab's 3 methods with dispersion agree on the sign, and span 0.17 eV, or 33% of r²SCAN+rVV10's value. RPBE, without dispersion, has the same sign as r²SCAN+rVV10.", "zero_point_term_to_add_eV": {"r²SCAN+rVV10": 0.01}}], "rate_constants": {"about": "log₁₀ of rates in s⁻¹ over one saddle at one site, by harmonic transition-state theory. Each takes its method's energies, and r²SCAN+rVV10's quantum vibrations of the atoms that the zero-point terms cover, with those under 50 cm⁻¹ raised to that. The spread is that of the methods with dispersion. It isn't the whole error, since tunnelling, other paths, anharmonic motion and the other atoms' entropy are left out. None is given where a barrier is too low for the theory, or from a molecule that the method binds by under 3kT. They haven't been checked against measurements, and aren't rates of growth or etching.", "tables": [{"of": "From the surface before the step over saddle 3.", "rates": [{"celsius": 300, "log10_per_second": {"r²SCAN+rVV10": 1.9, "HSE06-D3(BJ)": 0.8, "rev-vdW-DF2": 4.1, "RPBE": 4.3}, "spread_in_decades": 3.3}, {"celsius": 400, "log10_per_second": {"r²SCAN+rVV10": 3.6, "HSE06-D3(BJ)": 2.7, "rev-vdW-DF2": 5.5, "RPBE": 5.6}, "spread_in_decades": 2.8}, {"celsius": 500, "log10_per_second": {"r²SCAN+rVV10": 4.9, "HSE06-D3(BJ)": 4.0, "rev-vdW-DF2": 6.5, "RPBE": 6.6}, "spread_in_decades": 2.5}]}, {"of": "Backwards from the path's end over saddle 3.", "rates": [{"celsius": 300, "log10_per_second": {"r²SCAN+rVV10": -2.2, "HSE06-D3(BJ)": -3.0, "rev-vdW-DF2": 1.4, "RPBE": 1.0}, "spread_in_decades": 4.4}, {"celsius": 400, "log10_per_second": {"r²SCAN+rVV10": 0.1, "HSE06-D3(BJ)": -0.5, "rev-vdW-DF2": 3.2, "RPBE": 2.8}, "spread_in_decades": 3.7}, {"celsius": 500, "log10_per_second": {"r²SCAN+rVV10": 1.9, "HSE06-D3(BJ)": 1.3, "rev-vdW-DF2": 4.6, "RPBE": 4.2}, "spread_in_decades": 3.3}]}]}, "notes": ["Where two minima follow each other on the path, the saddle between them wasn't located. They can differ in conformation or in bonding.", "HSE06-D3(BJ)'s values are less sure, since the program warned of the surface before the step and saddle 5 (gap may close)."], "states": {"about": "All of these are r²SCAN+rVV10's, unless a key names another method. An atom's number is its place in the cell, and a bonded neighbour is any atom within about 1.3 times the sum of the covalent radii, which at a saddle can be a mere contact. Energies count from the surface before the step, with any arriving gas far away. An imaginary wavenumber is from DFT's curvature along a direction that the optimiser's model gave, so its size is a lower limit. Bader's charges are left out where their basins were doubtful, and on a slab with covalent bonds between like atoms, where their signs can mislead. Löwdin's are on another scale, and are too positive by the electrons that their orbitals miss, as their mean shows. Atoms' moments are Hirshfeld's. A slab's gap and edges are those of the whole thin slab at its k-points, surface states and underside included, so they aren't the material's own. Those points omit Γ, so they can overstate even the slab's gap, and serve only to compare states. The dipole is the whole cell's, and is positive where its positive end is on top.", "in_order": [{"state": "the surface before the step", "is": "a minimum", "energy_eV": 0.0, "bonded_neighbours_Å": {"Ge7": "Ge8 2.53, Ge19 2.54, As23 2.59", "As23": "Ge11 2.46, Ge39 2.48, Ge38 2.52, Ge7 2.59"}, "loewdin_charges_e": {"Ge7": -0.05, "As23": 0.06, "mean of all atoms": 0.03}, "moments_muB": {"cell": 1.0, "Ge8": 0.26, "Ge11": 0.15, "Ge16": 0.11}, "gap_eV": {"r²SCAN+rVV10": 0.2, "HSE06-D3(BJ)": 0.34}, "band_edges_from_the_vacuum_eV": {"r²SCAN+rVV10": {"highest_filled": -4.61, "lowest_empty": -4.41}, "HSE06-D3(BJ)": {"highest_filled": -4.51, "lowest_empty": -4.17}}, "dipole_e_Å": -0.17}, {"state": "the path's start", "is": "a minimum", "energy_eV": 0.0}, {"state": "intermediate 1", "is": "a minimum", "energy_eV": 0.26}, {"state": "saddle 1", "is": "a saddle", "energy_eV": 0.88, "imaginary_wavenumber_per_cm": 104, "bonded_neighbours_Å": {"Ge7": "As23 2.41, Ge19 2.44, Ge8 2.50", "As23": "Ge7 2.41, Ge11 2.45, Ge38 2.54"}, "loewdin_charges_e": {"Ge7": 0.2, "As23": 0.0, "mean of all atoms": 0.03}, "moments_muB": {"cell": 1.0, "Ge11": 0.18, "As23": 0.15, "Ge7": 0.12, "Ge39": 0.12}, "gap_eV": {"r²SCAN+rVV10": 0.25, "HSE06-D3(BJ)": 0.48}, "dipole_e_Å": -0.21, "other_bonds_since_the_reactants": "As23–Ge39 parted"}, {"state": "intermediate 2", "is": "a minimum", "energy_eV": 0.52, "other_bonds_since_the_reactants": "Ge11–Ge39 formed, and As23–Ge39 parted"}, {"state": "saddle 2", "is": "a saddle", "energy_eV": 0.53, "imaginary_wavenumber_per_cm": 19, "bonded_neighbours_Å": {"Ge7": "As23 2.46, Ge8 2.46, Ge19 2.49, Ge39 2.97", "As23": "Ge7 2.46, Ge11 2.47, Ge38 2.55"}, "loewdin_charges_e": {"Ge7": 0.18, "As23": -0.03, "mean of all atoms": 0.03}, "moments_muB": {"cell": 1.0, "Ge12": 0.23, "Ge8": 0.2}, "gap_eV": {"r²SCAN+rVV10": 0.3, "HSE06-D3(BJ)": 0.54}, "dipole_e_Å": -0.11, "other_bonds_since_the_reactants": "Ge7–Ge39 and Ge11–Ge39 formed, and As23–Ge39 parted"}, {"state": "intermediate 3", "is": "a minimum", "energy_eV": 0.5, "other_bonds_since_the_reactants": "Ge7–Ge39 formed, and As23–Ge39 parted"}, {"state": "saddle 3", "is": "a saddle", "energy_eV": 1.29, "imaginary_wavenumber_per_cm": 65, "bonded_neighbours_Å": {"Ge7": "As23 2.41, Ge39 2.51, Ge38 2.65, Ge19 2.65", "As23": "Ge11 2.36, Ge7 2.41"}, "loewdin_charges_e": {"Ge7": 0.09, "As23": -0.03, "mean of all atoms": 0.03}, "moments_muB": {"cell": 1.0, "As23": 0.33, "Ge11": 0.15}, "gap_eV": {"r²SCAN+rVV10": 0.28, "HSE06-D3(BJ)": 0.53}, "dipole_e_Å": -0.12, "other_bonds_since_the_reactants": "Ge7–Ge38 and Ge7–Ge39 formed, and Ge7–Ge8, As23–Ge38 and As23–Ge39 parted"}, {"state": "intermediate 4", "is": "a minimum", "energy_eV": 1.18, "other_bonds_since_the_reactants": "Ge7–Ge38 and Ge7–Ge39 formed, and Ge7–Ge8, As23–Ge38 and As23–Ge39 parted"}, {"state": "saddle 4", "is": "a saddle", "energy_eV": 1.18, "imaginary_wavenumber_per_cm": 32, "bonded_neighbours_Å": {"Ge7": "As23 2.42, Ge39 2.50, Ge38 2.51, Ge19 2.71", "As23": "Ge11 2.39, Ge7 2.42"}, "loewdin_charges_e": {"Ge7": 0.09, "As23": -0.04, "mean of all atoms": 0.03}, "moments_muB": {"cell": 1.0, "As23": 0.54}, "gap_eV": {"r²SCAN+rVV10": 0.49, "HSE06-D3(BJ)": 0.81}, "dipole_e_Å": -0.13, "other_bonds_since_the_reactants": "Ge7–Ge38 and Ge7–Ge39 formed, and Ge7–Ge8, As23–Ge38 and As23–Ge39 parted"}, {"state": "intermediate 5", "is": "a minimum", "energy_eV": 0.9, "other_bonds_since_the_reactants": "Ge7–Ge38, Ge7–Ge39 and Ge8–As23 formed, and Ge7–Ge8, As23–Ge38 and As23–Ge39 parted"}, {"state": "saddle 5", "is": "a saddle", "energy_eV": 1.06, "imaginary_wavenumber_per_cm": 97, "bonded_neighbours_Å": {"Ge7": "As23 2.42, Ge39 2.52, Ge38 2.54, Ge19 2.64", "As23": "Ge7 2.42, Ge11 2.53, Ge8 2.59"}, "loewdin_charges_e": {"Ge7": 0.1, "As23": -0.01, "mean of all atoms": 0.03}, "moments_muB": {"cell": 1.0, "Ge8": 0.2, "Ge11": 0.16}, "gap_eV": {"r²SCAN+rVV10": 0.25, "HSE06-D3(BJ)": 0.42}, "dipole_e_Å": -0.11, "other_bonds_since_the_reactants": "Ge7–Ge38, Ge7–Ge39 and Ge8–As23 formed, and Ge7–Ge8, As23–Ge38 and As23–Ge39 parted"}, {"state": "intermediate 6", "is": "a minimum", "energy_eV": 1.04, "other_bonds_since_the_reactants": "Ge7–Ge38, Ge7–Ge39 and Ge8–As23 formed, and Ge7–Ge8, As23–Ge38 and As23–Ge39 parted"}, {"state": "saddle 6", "is": "a saddle", "energy_eV": 1.24, "imaginary_wavenumber_per_cm": 58, "bonded_neighbours_Å": {"Ge7": "As23 2.41, Ge39 2.43, Ge38 2.48, Ge11 2.77", "As23": "Ge7 2.41, Ge11 2.55, Ge8 2.60"}, "loewdin_charges_e": {"Ge7": 0.09, "As23": 0.02, "mean of all atoms": 0.03}, "moments_muB": {"cell": 1.0, "Ge11": 0.24, "Ge7": 0.15}, "gap_eV": {"r²SCAN+rVV10": 0.31, "HSE06-D3(BJ)": 0.52}, "dipole_e_Å": -0.11, "other_bonds_since_the_reactants": "Ge7–Ge11, Ge7–Ge38, Ge7–Ge39 and Ge8–As23 formed, and Ge7–Ge8, Ge7–Ge19, As23–Ge38 and As23–Ge39 parted"}, {"state": "intermediate 7", "is": "a minimum", "energy_eV": -0.42, "bonded_neighbours_Å": {"Ge7": "Ge39 2.44, Ge11 2.46, Ge38 2.48, As23 2.51", "As23": "Ge8 2.48, Ge19 2.48, Ge7 2.51"}, "loewdin_charges_e": {"Ge7": 0.07, "As23": -0.05, "mean of all atoms": 0.03}, "moments_muB": {"cell": 1.0, "Ge11": 0.52}, "gap_eV": {"r²SCAN+rVV10": 0.34, "HSE06-D3(BJ)": 0.6}, "dipole_e_Å": -0.15, "other_bonds_since_the_reactants": "Ge7–Ge11, Ge7–Ge38, Ge7–Ge39, Ge8–As23 and Ge19–As23 formed, and Ge7–Ge8, Ge7–Ge19, Ge11–As23, As23–Ge38 and As23–Ge39 parted"}, {"state": "the path's end", "is": "a minimum", "energy_eV": -0.52, "bonded_neighbours_Å": {"Ge7": "Ge11 2.46, Ge39 2.47, Ge38 2.49, As23 2.48", "As23": "Ge7 2.48, Ge19 2.48, Ge8 2.53"}, "loewdin_charges_e": {"Ge7": 0.04, "As23": -0.05, "mean of all atoms": 0.03}, "moments_muB": {"cell": 1.0, "Ge8": 0.52}, "gap_eV": {"r²SCAN+rVV10": 0.47, "HSE06-D3(BJ)": 0.78}, "dipole_e_Å": -0.14, "other_bonds_since_the_reactants": "Ge7–Ge11, Ge7–Ge38, Ge7–Ge39, Ge8–As23 and Ge19–As23 formed, and Ge7–Ge8, Ge7–Ge19, Ge11–As23, As23–Ge38 and As23–Ge39 parted"}]}, "structures": {"about": "Positions in Å of the reacting groups and the atoms that hold them, with the vacuum along +z. The slab is periodic in its plane, so two bonded atoms may be printed a cell apart. The minima and saddles are r²SCAN+rVV10's.", "the path's start": "Ge7 8.64 4.05 15.72; Ge8 11.06 3.98 14.97; Ge11 9.03 8.10 14.84; Ge19 8.11 2.14 14.13; As23 8.14 5.95 14.03; Ge38 5.97 6.02 12.73; Ge39 10.08 5.97 12.48", "saddle 1": "Ge7 9.13 3.85 14.96; Ge8 11.51 3.99 15.72; Ge11 9.14 7.79 14.65; Ge19 8.05 1.86 14.07; As23 7.75 5.78 14.54; Ge38 5.94 5.94 12.77; Ge39 10.14 6.18 12.60", "saddle 2": "Ge7 8.87 4.27 14.66; Ge8 11.25 4.06 15.29; Ge11 8.88 7.58 14.55; Ge19 8.05 2.01 14.05; As23 7.14 5.94 15.16; Ge38 5.96 5.97 12.91; Ge39 10.05 6.12 12.67", "saddle 3": "Ge7 8.18 5.03 14.08; Ge8 10.90 4.12 15.17; Ge11 8.95 8.10 15.13; Ge19 7.99 2.39 13.99; As23 7.26 6.55 15.70; Ge38 6.03 5.92 12.83; Ge39 10.04 5.88 12.63", "saddle 4": "Ge7 8.04 5.18 13.99; Ge8 10.98 4.14 15.36; Ge11 9.15 8.03 15.25; Ge19 8.02 2.47 13.98; As23 8.24 6.05 16.24; Ge38 5.97 5.91 12.77; Ge39 10.01 5.88 12.63", "saddle 5": "Ge7 8.09 5.00 13.98; Ge8 11.09 4.41 15.23; Ge11 9.41 7.77 15.13; Ge19 7.95 2.36 13.95; As23 8.96 5.51 16.18; Ge38 6.00 5.88 12.84; Ge39 10.01 5.93 12.62", "saddle 6": "Ge7 8.13 5.68 13.87; Ge8 10.99 4.43 15.03; Ge11 9.26 7.81 15.22; Ge19 7.99 2.32 14.19; As23 8.89 5.47 16.15; Ge38 5.93 5.95 12.76; Ge39 10.14 5.92 12.52", "the path's end": "Ge7 8.13 5.91 14.05; Ge8 11.22 4.00 15.23; Ge11 9.04 8.01 14.93; Ge19 8.13 2.09 14.05; As23 8.70 4.00 15.53; Ge38 5.99 5.99 12.78; Ge39 10.05 6.00 12.50"}, "run_times": ["a run of our DFT code that needed more memory, 12 runs (144 atoms): 341 to 2,928 s each on 16 vCPUs (AMD EPYC, Intel Xeon).", "r²SCAN+rVV10 relaxation in our DFT code, with the learned potential PET-MAD choosing the steps, 4 runs (144 atoms): 348 to 715 s each on 32 vCPUs (AMD EPYC, Intel Xeon).", "r²SCAN+rVV10 single point in our DFT code, with a search for lower electronic states, 20 runs (144 atoms): 230 to 1,285 s each on 16 vCPUs (AMD EPYC, Intel Xeon).", "search for the step's paths with the learned potential PET-MAD and D3(BJ) (144 atoms): 5,291 s on 16 vCPUs (AMD EPYC).", "r²SCAN+rVV10 relaxation in our DFT code, with the learned potential PET-MAD choosing the steps (144 atoms): 634 s on 16 vCPUs (AMD EPYC).", "r²SCAN+rVV10 search for saddles and their ends in our DFT code, with the learned potential PET-MAD choosing the steps (144 atoms): 30,531 s on 32 vCPUs (AMD EPYC).", "rev-vdW-DF2 single point in our DFT code, with a search for lower electronic states (144 atoms): 333 s on 16 vCPUs (AMD EPYC).", "RPBE single point in our DFT code, with a search for lower electronic states (144 atoms): 456 s on 16 vCPUs (Intel Xeon).", "HSE06-D3(BJ) single point in our DFT code, with a search for lower electronic states (144 atoms): 38 s on one H200.", "rev-vdW-DF2 single points on 8 structures in our DFT code, with a search for lower electronic states (144 atoms): 3,251 s on 16 vCPUs (AMD EPYC).", "RPBE single points on 8 structures in our DFT code, with a search for lower electronic states (144 atoms): 3,466 s on 16 vCPUs (AMD EPYC).", "HSE06-D3(BJ) single points on 8 structures in our DFT code, with a search for lower electronic states (144 atoms): 322 s on one H200.", "r²SCAN+rVV10 force constants by finite differences in our DFT code, 7 runs (144 atoms): 1,032 to 1,850 s each on 32 vCPUs (AMD EPYC, Intel Xeon).", "r²SCAN+rVV10 force constants by finite differences in our DFT code, 2 runs (144 atoms): 2,991 to 3,546 s each on 16 vCPUs (Intel Xeon)."]}